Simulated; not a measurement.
{"formula": "GaAl7N8", "space_group": "Cm", "property": "point defect", "of": {"defect": "Mg on Ga's site"}, "method": {"name": "r²SCAN supercell at one k-point, searched from several starting structures in PBEsol, corrected for its size, and set against HSE06's band edges, with the energies of the states that are stable or nearly so from a larger supercell of 128 atoms", "program": "VASP 6.6.1, with our DFT code for the band edges and the permittivity, and pydefect 0.10.1 for the correction", "known_error": "Twenty-four acceptors' levels were 0.26 eV from measured ones on average, and mostly too deep, and localised holes were up to 0.8 eV too deep; formation energies were 0.5 eV off for Schottky and Frenkel pairs, nearly all in halides, and a like calculation of neutral oxygen vacancies was 0.8 eV off; those tests had no larger supercell, with which 21 acceptors' error fell from 0.22 to 0.16 eV."}, "notes": ["Charges from +1 to −1 were calculated, in a supercell of 64 atoms whose images lie 9.6 Å apart. There, at one mean-value k-point, away from Γ, VASP relaxed 14 defect structures with PBEsol, and then, with r²SCAN, the best at each charge that the defect held. A relaxation stops, often at its first step in the second functional, once it is predicted to gain under 4 meV more in the first or 8 meV in the second, and that gain is counted. One that runs out of steps may have up to 50 meV left. The size correction (after Kumagai and Oba) uses a static permittivity of 7.9 to 9.2 by axis.", "The remaining notes are on the crystal's structure and ground state.", "The gap in r²SCAN is typically 20 to 30% too narrow, by our tests."], "caution": "Some of these results are doubtful; see the notes after them.", "structure": {"cell": {"a": 10.018, "b": 6.231, "c": 7.364, "beta": 132.88}, "sites": [["Ga", "2a", 0, 0, 0], ["Al", "2a", 0.0854, 0, 0.6667], ["Al", "2a", 0.5012, 0, 0.0005], ["Al", "2a", 0.5827, 0, 0.666], ["Al", "4b", 0.2511, 0.2502, 0.5007], ["Al", "4b", 0.3348, 0.2494, 0.1681], ["N", "2a", 0.3109, 0, 0.0007], ["N", "2a", 0.3929, 0, 0.6667], ["N", "2a", 0.8053, 0, 1], ["N", "2a", 0.8928, 0, 0.6602], ["N", "4b", 0.0613, 0.2506, 0.5007], ["N", "4b", 0.1471, 0.2547, 0.1709]], "relaxed_in": "r²SCAN", "starting_structure": "an ordered model of a disordered alloy, made by putting other elements into a structure from the Materials Project or the Crystallography Open Database and relaxing it with the learned potential PET-OMat"}, "values": {"host_band_gap_eV": 5.23, "stable_charges": [0, -1], "further_charges_may_be_stable": true, "transition_levels": [{"charges": "0/-1", "above_valence_band_eV": 1.03, "below_conduction_band_eV": 4.2, "kind": "hole localised at the defect"}], "formation_energy_with_fermi_level_at_valence_band_top_eV": {"0": 2.08, "-1": 3.12}, "formation_energy_with_fermi_level_in_mid_gap_eV": 0.5, "growth_for_these_energies": {"favours_the_defect": "most", "chemical_potentials_from_elements_at_0_K_eV": {"Mg": -0.85, "Ga": -0.28}, "in_equilibrium_with": ["N₂ gas at 1000 K and 1 bar", "solid AlN from the Materials Project", "solid Mg₃N₂ from the Materials Project"]}, "unpaired_electrons": {"0": 1, "-1": 0}}, "ground_state": {"method": "r²SCAN", "program": "our DFT code", "energy_above_hull_meV_per_atom": 3, "magnetic_order": "none"}, "notes_on_the_results": {"notes": ["Aligned by the mean electrostatic potential, HSE06's valence-band top lies 0.65 eV below r²SCAN's, and its conduction-band bottom 0.09 eV above r²SCAN's, whose gap is 4.49 eV with the supercell's settings. Unless it is said below, a deep level stays put while those edges move, so its depth changes by that edge's shift.", "With r²SCAN, VASP also relaxed the states that are stable or nearly so in a larger supercell, of 128 atoms whose images lie 11.8 Å apart, and corrected them likewise. That changed their energies by +0.02 eV at 0 with the hole trapped and +0.01 eV at −1. The results include those changes, while the structures, the relaxation that follows a capture and any other state's energy are the first cell's. Counting from the valence-band top, the first cell alone gave (0/−1) at 1.05 eV.", "At the level (0/−1) the hole is localised on a single N (one with 3 Al and 1 Mg neighbours). Its energy is taken from the orbital that it empties, in the distorted cell with that orbital filled, since r²SCAN would spread it out, and moves with the valence-band top from r²SCAN to HSE06. It isn't known whether the defect can turn positive, since no starting structure put a second hole into the first one's distortion.", "At a charge of −1, it has 4 N at 2.02 to 2.04 Å, where Ga had 4 N at 1.94 Å. At a charge of 0 the defect has the localised hole. 56% of its orbital is on one N. The N's 3 bonds to Al, of 1.85 Å, lengthen by 0.06 Å, and its bond to Mg, of 2.04 Å, lengthens by 0.14 Å.", "These energies put the crystal 3 meV per atom above its competing phases of other formulas, which is within the functional's error, so it is taken as level with them, which narrows the chemical potentials' range or fixes them.", "The following capture's numbers are only for information, and aren't settled, since the carrier is loosely trapped, and in GaN such a one's emission came out 0.8 eV too low. At a charge of 0 the defect can capture an electron from the conduction-band bottom, which frees 4.20 eV. The atoms then move, by 0.9 amu^½ Å in mass-weighted distance, and give 0.63 eV to phonons, so the emission peaks at 3.57 eV. Of that relaxation, 0.22 eV is the correction for the cell's size, mostly for the ions' polarisation beyond it. The motion and its forces are only those within the cell. By the forces that set off that motion, the phonons' mean energy is 77 meV, and so the Huang–Rhys factor is 8.2. That makes the band 0.52 eV wide at half its height in the cold, and 0.54 eV at 300 K. The two states' parabolas cross 5.1 eV up, which is the classical barrier to capture without light. Any error in HSE06's gap passes into these energies.", "These further numbers aren't settled. A state at a charge of +1 isn't counted, since some of the charge is in a band. If it is counted, then by r²SCAN's own states, at +1 and −1, without the trapped one, (+1/−1) lies 0.02 eV above the valence-band top. A carrier in a wide orbital is counted from its band edge there, and moves with it from r²SCAN to HSE06. The energy of so spread a hole depends on the cell. At its one k-point, the perfect crystal's highest filled level lies 0.11 eV below the valence-band top.", "N₂ is taken as no richer than at 1000 K and 1 bar, and all else is at 0 K. With the Fermi level less than 2.11 eV below the conduction-band bottom its energy is below zero, so it would form until it had pushed the Fermi level back.", "In GaN, two holes that spread as far over their neighbours as this one still came out about 0.2 eV too deep in the larger supercell. Only the nearest neighbours are listed, so longer bonds may be left out. HSE06 often makes so wide a gap too narrow, by a few tenths of an eV or, in the widest, by over 2 eV, so levels may lie further from one edge or both than is given, and one just inside the true gap may be missed. The edges' error also passes into the formation energies of charged states, and of those with a shallow or localised carrier."]}, "run_times": {"this_property": ["Our DFT code, r²SCAN single point (16 atoms, 63 k-points): 11 s on 4 vCPUs (Intel Xeon Platinum 8259CL).", "Our DFT code, HSE06 single point (16 atoms, 32 k-points): 27 s on 16 vCPUs (Intel Xeon).", "Our DFT code, r²SCAN single point with band energies (16 atoms, 108 k-points, bands at 4 k-points): 22 s on 4 vCPUs (Intel Xeon Platinum 8259CL).", "Our DFT code, r²SCAN DFPT Γ-point phonons, permittivity and Born charges with their ground state (16 atoms, 63 k-points, 63-point k-mesh for the density and further k-points of its own for the field's response): 81 s on 4 vCPUs (Intel Xeon 6975P-C).", "pydefect, finite-size charge corrections, 18 runs: 1 to 2 s each on 4 vCPUs (AMD EPYC), summing to 33 s.", "Its runs, timed or not, include those on the perfect crystal, and any on an element, but not those behind its hull of competing phases."]}}